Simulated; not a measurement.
{"formula": "ZnSnP2", "space_group": "I-42d", "property": "point defect", "of": {"defect": "O on P's site"}, "method": {"name": "r²SCAN supercell at one k-point, searched from several starting structures in PBEsol, corrected for its size, and set against HSE06's band edges", "program": "VASP 6.6.1, with our DFT code for the band edges and the permittivity, and pydefect 0.10.1 for the correction", "known_error": "Twenty donors' levels were 0.15 eV from measured ones on average, but the seven deeper than 0.1 eV were 0.4 off and the worst 1.4; formation energies were 0.5 eV off for Schottky and Frenkel pairs, nearly all in halides, and a like calculation of neutral oxygen vacancies was 0.8 eV off."}, "notes": ["Charges from +1 to −3 were calculated, in a supercell of 48 atoms whose images lie 10.6 Å apart. There, at one mean-value k-point, away from Γ, VASP relaxed 17 defect structures with PBEsol, and then, with r²SCAN, the best at each charge that the defect held. A relaxation stops, often at its first step in the second functional, once it is predicted to gain under 4 meV more in the first or 8 meV in the second, and that gain is counted. One that runs out of steps may have up to 50 meV left. The size correction (after Kumagai and Oba) uses a static permittivity of 12.7 to 13.0 by axis.", "O₂ is taken as no richer than at 1000 K and 1 bar, and all else is at 0 K.", "The remaining notes are on the crystal's structure and ground state.", "The gap in r²SCAN is typically 20 to 30% too narrow, by our tests."], "caution": "Some of these results are doubtful; see the notes after them.", "values": {"host_band_gap_eV": 1.67, "stable_charges": [1, -1], "further_charges_may_be_stable": true, "transition_levels": [{"charges": "+1/-1", "above_valence_band_eV": 0.92, "below_conduction_band_eV": 0.76}], "formation_energy_with_fermi_level_at_valence_band_top_eV": {"+1": 1.19, "-1": 3.02, "-2": 4.88, "-3": 6.87}, "formation_energy_with_fermi_level_in_mid_gap_eV": 2.03, "growth_for_these_energies": {"favours_the_defect": "most", "chemical_potentials_from_elements_at_0_K_eV": {"O": -3.29, "P": -0.48}, "in_equilibrium_with": ["elemental Sn", "solid Zn₃P₂ from the Materials Project", "solid Zn₃(PO₄)₂ from the Materials Project"]}}, "structure": {"cell": {"a": 5.65, "c": 11.325}, "sites": [["Zn", "4a", 0, 0, 0], ["Sn", "4b", 0, 0, 0.5], ["P", "8d", 0.2283, 0.25, 0.125]], "relaxed_in": "r²SCAN", "starting_structure": "a calculated one from the Materials Project"}, "ground_state": {"method": "r²SCAN", "program": "our DFT code", "energy_above_hull_meV_per_atom": 0, "magnetic_order": "none"}, "notes_on_the_results": {"notes": ["Aligned by the mean electrostatic potential, HSE06's valence-band top lies 0.28 eV below r²SCAN's, and its conduction-band bottom 0.14 eV above r²SCAN's, whose gap is 1.26 eV with the supercell's settings. These values leave out spin–orbit coupling, which narrows the ground state's gap by 0.02 eV. Unless it is said below, a deep level stays put while those edges move, so its depth changes by that edge's shift.", "The level (+1/−1) takes more than one electron at once, but there the charge 0 lies 0.01 eV higher with its electron self-trapped (and its self-interaction taken out), so near that a negative U isn't shown.", "At a charge of +1, it has 2 Sn at 2.07 Å, where P had 2 Zn at 2.38 Å and 2 Sn at 2.52 Å (of which 2 Zn are now 2.80 to 3.13 Å away), and lies 0.6 Å off the site. At a charge of −1, it has 1 Sn at 2.04 Å and 2 Zn at 2.06 Å, where P had 2 Zn at 2.38 Å and 2 Sn at 2.52 Å (of which 1 Sn is now 2.93 Å away), and lies 0.8 Å off the site.", "At a charge of −3 it or the atoms near it can rearrange, but the best such structure that was found misses being stable by 0.50 eV where it comes nearest: it has 2 Zn at 1.95 Å and 1 Sn at 2.24 Å, where P had 2 Zn at 2.38 Å and 2 Sn at 2.52 Å (of which 1 Sn is now 3.23 Å away), and lies 1.1 Å off the site.", "The following capture's numbers are only for information, and aren't settled, since one of its two states is never stable. At a charge of 0 the defect can capture a hole from the valence-band top, which frees 0.93 eV. The atoms then move, by 7.3 amu^½ Å in mass-weighted distance, and give 0.58 eV to phonons, so the emission peaks at 0.35 eV. Of that relaxation, 0.05 eV is the correction for the cell's size, mostly for the ions' polarisation beyond it. The motion and its forces are only those within the cell. By the forces that set off that motion, the phonons' mean energy is 22 meV, and so the Huang–Rhys factor is 26. That makes the band 0.26 eV wide at half its height in the cold, and 0.42 eV at 300 K. The two states' parabolas cross 0.05 eV up, which is the classical barrier to capture without light. Any error in HSE06's gap passes into these energies. This capture is at the level (+1/0), 0.93 eV above the valence-band top and 0.74 eV below the conduction-band bottom. That isn't among the levels above, since the state at a charge of 0 misses being stable by 0.01 eV where it comes nearest. In that state the electron traps itself. 31% of its orbital is on one Sn, with 12% on one O and 16% in all on two P nearby. The Sn's bond to O, of 2.07 Å, lengthens by 0.47 Å, and its 3 bonds to P, of 2.52 to 2.55 Å, lengthen by between 0.02 and 0.06 Å. At one O, the angle between its two bonds closes from 123° to 108°.", "With the Fermi level at the valence-band top, the formation energy is 2.12 eV at a charge of 0. By these runs that charge is never stable.", "The size correction reaches 1.6 eV, so the energy at a charge of −3 is less sure. Only the nearest neighbours are listed, so longer bonds may be left out."]}, "run_times": {"this_property": ["Our DFT code, r²SCAN single point (8 atoms, 75 k-points): 4 s on 4 vCPUs (AMD EPYC 9R45).", "Our DFT code, HSE06 single point with band energies (8 atoms, 75 k-points, bands at 2 k-points): 29 s on 16 vCPUs (AMD EPYC).", "Our DFT code, r²SCAN single point with band energies (8 atoms, 5×5×5 k-mesh, bands at 4 k-points): 10 s on 4 vCPUs (AMD EPYC).", "Our DFT code, r²SCAN DFPT Γ-point phonons, permittivity and Born charges with their ground state (8 atoms, 147 k-points, 8×8×8 k-mesh for the density and further k-points of its own for the field's response): 30 s on 16 vCPUs (AMD EPYC).", "pydefect, finite-size charge corrections, 22 runs: 2 to 3 s each on 4 vCPUs, summing to 53 s.", "Its runs, timed or not, include those on the perfect crystal, and any on an element, but not those behind its hull of competing phases."]}}